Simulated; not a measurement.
{"formula": "ZrSnS3", "space_group": "Pnma", "property": "point defect", "of": {"defect": "In on Sn's site"}, "method": {"name": "r²SCAN+rVV10 supercell at one k-point, searched from several starting structures in PBEsol, corrected for its size, and set against HSE06's band edges", "program": "VASP 6.6.1, with our DFT code for the band edges and the permittivity, and pydefect 0.10.1 for the correction"}, "notes": ["Charges from +1 to −1 were calculated, in a supercell of 60 atoms whose images lie 10.0 Å apart. There, at one mean-value k-point, away from Γ, VASP relaxed ten defect structures with PBEsol, and then, with r²SCAN+rVV10, the best at each charge that the defect held. A relaxation stops, often at its first step in the second functional, once it is predicted to gain under 4 meV more in the first or 8 meV in the second, and that gain is counted. One that runs out of steps may have up to 50 meV left. The size correction (after Kumagai and Oba) uses a static permittivity of 16 to 31 by axis.", "The remaining notes are on the crystal's structure and ground state.", "The gap in r²SCAN+rVV10 is typically 20 to 30% too narrow, by our tests."], "caution": "Some of these results are doubtful; see the notes after them.", "values": {"host_band_gap_eV": 1.52, "stable_charges": [1, 0, -1], "transition_levels": [{"charges": "+1/0", "above_valence_band_eV": 0.6, "below_conduction_band_eV": 0.92}, {"charges": "0/-1", "above_valence_band_eV": 0.75, "below_conduction_band_eV": 0.78}], "formation_energy_with_fermi_level_at_valence_band_top_eV": {"+1": 0.26, "0": 0.87, "-1": 1.61}, "formation_energy_with_fermi_level_in_mid_gap_eV": 0.85, "growth_for_these_energies": {"favours_the_defect": "most", "chemical_potentials_from_elements_at_0_K_eV": {"In": -0.44, "Sn": -0.12}, "in_equilibrium_with": ["solid ZrS₂ from the Materials Project", "solid In₂S₃ from the Materials Project", "solid In₄SnS₄ from the Materials Project"]}, "unpaired_electrons": {"+1": 0, "0": 1, "-1": 0}, "capture_of_a_carrier": {"charge_before": 0, "captures": "electron", "zero_phonon_line_eV": 0.78, "relaxation_energy_eV": 0.37, "mean_phonon_energy_meV": 23, "huang_rhys_factor": 16.3, "classical_barrier_to_nonradiative_capture_eV": 0.11, "emission_peak_if_radiative_eV": 0.41, "emission_width_at_300_K_eV": 0.34}}, "structure": {"cell": {"a": 9.303, "b": 3.728, "c": 13.83}, "sites": [["Zr", "4c", 0.1622, 0.25, 0.0484], ["Sn", "4c", 0.0445, 0.25, 0.6715], ["S", "4c", 0.0113, 0.25, 0.8921], ["S", "4c", 0.1702, 0.25, 0.4928], ["S", "4c", 0.2719, 0.25, 0.2167]], "relaxed_in": "r²SCAN+rVV10", "starting_structure": "a measured one from the Crystallography Open Database"}, "ground_state": {"method": "r²SCAN+rVV10", "program": "our DFT code", "energy_above_hull_meV_per_atom": 0, "magnetic_order": "none"}, "notes_on_the_results": {"notes": ["Aligned by the mean electrostatic potential, HSE06's valence-band top lies 0.20 eV below r²SCAN+rVV10's, and its conduction-band bottom 0.20 eV above r²SCAN+rVV10's, whose gap is 1.13 eV with the supercell's settings. These values leave out spin–orbit coupling, which hardly changes the ground state's gap. Unless it is said below, a deep level stays put while those edges move, so its depth changes by that edge's shift.", "At a charge of −1, it has 4 S at 2.79 to 3.01 Å, where Sn had 4 S at 2.60 to 3.07 Å. At a charge of 0, with one unpaired electron and 46% of the atoms' spin on one In, it has 4 S at 2.56 to 3.03 Å, where Sn had 4 S at 2.60 to 3.07 Å. At a charge of +1, it has 5 S at 2.51 to 2.78 Å, where Sn had 4 S at 2.60 to 3.07 Å (of which 1 S is now 4.06 Å away), and lies 1.0 Å off the site.", "At a charge of 0 the defect can capture an electron from the conduction-band bottom, which frees 0.78 eV. The atoms then move, by 4.0 amu^½ Å in mass-weighted distance, and give 0.37 eV to phonons, so the emission peaks at 0.41 eV. Of that relaxation, 0.10 eV is the correction for the cell's size, mostly for the ions' polarisation beyond it. The motion and its forces are only those within the cell. By the forces that set off that motion, the phonons' mean energy is 23 meV, and so the Huang–Rhys factor is 16. That makes the band 0.22 eV wide at half its height in the cold, and 0.34 eV at 300 K. The two states' parabolas cross 0.11 eV up, which is the classical barrier to capture without light. Any error in HSE06's gap passes into these energies. Stiff modes rule the phonons' mean energy, so the Huang–Rhys factor is a lower bound. In our tests in GaN, this method's emission peaks were 0.15 to 0.9 eV too low.", "The charge 0 is stable by only 0.07 eV, which is within this method's error, so it may not be stable at all. Only the nearest neighbours are listed, so longer bonds may be left out."], "on_the_method": {"known_error": "Twenty donors' levels were 0.15 eV from measured ones on average, but the seven deeper than 0.1 eV were 0.4 off and the worst 1.4; formation energies were 0.5 eV off for Schottky and Frenkel pairs, nearly all in halides, and a like calculation of neutral oxygen vacancies was 0.8 eV off."}}, "run_times": {"this_property": ["Our DFT code, r²SCAN single point, 2 runs (20 atoms): 8 s (20 k-points) and 48 s (84 k-points) on 4 vCPUs.", "Our DFT code, r²SCAN single point with band energies (20 atoms, 20 k-points, bands at 93 k-points): 15 s on 16 vCPUs (AMD EPYC).", "Our DFT code, r²SCAN single point with band energies (20 atoms, 20 k-points, bands at 14 k-points): 28 s on 4 vCPUs (Intel Xeon).", "Our DFT code, HSE06 single point with band energies (20 atoms, 32 k-points, bands at 3 k-points): 2.9 min on 32 vCPUs (AMD EPYC).", "Our DFT code, r²SCAN single point with band energies (20 atoms, 48 k-points, bands at 4 k-points): 16 s on 4 vCPUs (AMD EPYC).", "Our DFT code, r²SCAN DFPT Γ-point phonons, permittivity and Born charges with their ground state (20 atoms, 60 k-points, further k-points of its own for the field's response): 2.4 min on 16 vCPUs (AMD EPYC).", "pydefect, finite-size charge corrections, 18 runs: 2 to 4 s each on 4 vCPUs (AMD EPYC), summing to 44 s.", "Its runs, timed or not, include those on the perfect crystal, and any on an element, but not those behind its hull of competing phases."]}}